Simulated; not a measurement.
{"formula": "Ti2CSe", "space_group": "R3m", "property": "optical response and colour of a metal", "method": {"name": "r²SCAN", "program": "dft", "known_error": "In our tests on 21 metals, its reflectance near 633 nm missed the measured one by 4 percentage points in the median, but by 19 to 28 in copper, TiN and AuAl₂, and in an earlier test by 38 in VN."}, "notes": ["The spectrum is that of independent particles, without local fields or spin–orbit coupling. The free electrons' damping isn't calculated, but taken as 0.1 eV. The transitions between bands are smeared by 0.1 eV, and their lifetimes, which would smooth peaks and dips, are left out.", "A reflectance is a flat surface's at normal incidence, and the colour is that of its mirror reflection in daylight. They and ε are means over polarisations. The film is free-standing and has that mean ε, and the sunlight is AM1.5G. The sphere is far smaller than the wavelength, and a value for a range is a mean over photon energy. The dip is the lowest clear local minimum from 390 to 750 nm, and its place is only rough.", "The lowest plasmon is taken as the first energy at which ε₁ rises through zero with an ε₂ under 2, or under 5 if that zero is sharp. The strongest peak of energy loss can lie far higher. Over 8 eV ε₁ often grazes zero, so the plasmon can be many eV wide, and another zero could have counted. Its energy hasn't been tested against measurement."], "caution": "The crystal's structure or ground state is in some doubt; see the notes after the results.", "values": {"unscreened_plasma_energy_of_free_electrons_eV": 2.03, "least_unscreened_plasma_energy_over_polarisations_eV": 1.69, "polarisation_of_plasmon_and_onset": "across c", "lowest_plasmon_eV": 21.86, "interband_onset_eV": null, "reflectance_percent": {"450 nm": 41, "550 nm": 39, "633 nm": 46, "650 nm": 47}, "permittivity_at_633_nm": {"ε1": 3.0, "ε2": 15}, "dip_in_reflectance": {"wavelength_nm": 520, "reflectance_percent": 39}, "interband_ε2": {"0.5 eV": 54, "0.75 eV": 43, "1 eV": 30, "1.25 eV": 24, "1.5 eV": 22, "2 eV": 14, "3 eV": 14, "5 eV": 11}, "colour_CIELAB": {"L*": 70, "a*": 5, "b*": -1, "C*": 5}, "sunlight_absorbed_by_an_opaque_piece_percent": 51, "daylight_through_a_10_nm_film_percent": 35, "width_of_hyperbolic_range_eV": 0.0, "absorption_of_a_small_sphere_in_water_um2_per_um3": {"400 to 700 nm": 13, "700 to 1350 nm": 5.7}, "mean_interband_ε2_from_800_to_2500_nm": 34}, "structure": {"cell": {"a": 3.242, "c": 17.683}, "sites": [["Ti", "3a", 0, 0, 0], ["Ti", "3a", 0, 0, 0.2084], ["C", "3a", 0, 0, 0.6005], ["Se", "3a", 0, 0, 0.7702]], "relaxed_in": "r²SCAN", "starting_structure": "a calculated one from the Alexandria database"}, "ground_state": {"method": "r²SCAN", "program": "dft", "energy_above_hull_meV_per_atom": 46, "magnetic_order": "none"}, "notes_on_the_results": {"notes": ["The free electrons' plasma energy is 2.03 eV (2.2 across c and 1.7 along c). The plasmon is given for light polarised across c, where the crystal conducts best. That polarisation's ε₁ first rises through zero at 0.23 eV, but with an ε₂ of 62 that is too damped to count as a plasmon. The lowest zero that is sharp, or has little loss, is the plasmon at 21.86 eV.", "Up to 8 eV, the mean ε₂ of the transitions between bands has local peaks of 57 at 0.6 eV, 15 at 4.7 eV and 8.4 at 6.9 eV. For light polarised across c, the ε₂ of the transitions between bands is already over 1 at 0.3 eV, the lowest energy that is looked at, so no onset is given. A clear window, in which it stays under 1 just above the plasmon, is looked for only where the plasmon lies under 5 eV.", "The absorption of a small sphere of it in water has no strong, clear peak between 0.5 and 5 eV, but rises to 46 μm² per μm³ by 5 eV. The sphere's plasmon needs ε₁ near −3.5 and a small ε₂.", "From 3.88 eV to 4.20 eV, ε₁ is negative for one polarisation and positive for another, and that is the widest of several such stretches. But to count as hyperbolic it has to be larger in size than ε₂ in both, and no such range is 0.05 eV wide. Within that stretch it comes nearest at 4.04 eV, where ε is 5.7 + 13i across c and −0.73 + 13i along c.", "The remaining notes are on the crystal's structure and ground state.", "The crystal lies 46 meV per atom above another structure of this formula, one built by analogy with a form of Ti₂CS, in space group P6_3/mmc."]}, "run_times": {"this_property": ["r²SCAN single point with independent-particle optics (4 atoms, 1,323 k-points, 51 bands, k·p interpolation between the k-points): 30 s on 4 vCPUs (AMD EPYC)."]}}